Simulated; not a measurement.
{"material": "amorphous SiO₂/largely crystalline HfO₂ with an oxide layer of 50% Ce and 50% Cs, at 3.6×10¹⁴ cations/cm²", "family": "thinner and thicker dipole layers between amorphous silica and largely crystalline hafnia", "design": {"dopant": "Ce", "codopant": "Cs", "share": 50, "cations": 4}, "added_cations_1e14_per_cm2": {"Ce": 1.81, "Cs": 1.81}, "method": "Learned potentials made this structure. NEP89 quenched the two films, and PET-MAD relaxed them, and then, with every mass set to 25 u, melted the middle of the stack at 5000 K, held it at 3200 K for 4.5 ps, cooled it to 1400 K in 9 ps and then to 100 K, and relaxed it. r²SCAN at 500 eV (PAW, Γ point, dipole correction) then relaxed it for up to 12 steps, towards 0.12 eV/Å. Atoms tagged 0 stayed where the potentials put them, and those tagged 2 moved as one body. The undoped stacks' and crystalline oxides' values were calculated beforehand in the DFT code, with the same PAW files. A threshold shift is the vacuum step of a blank, which is the same stack with a layer of HfO₂, less this stack's. The blank's layer has as many cations as this one. What HSE06 adds to the blank is taken from a blank with eight. No cell was tested for whether bonds still join the silica to the hafnia.", "check_against_measurements": "At this dose the method failed its check. With La, Al and Y, mean shifts from the blank were 0.165 V off, where predicting no shift gives 0.166, though the three came out in the measured order. From the stack with no layer, which wasn't the check's zero, they were 0.05 V off. The measured values were interpolated or scaled from other doses, and the other elements and quantities are unchecked at this one. No measured shift was compared for Ce. No measured shift was compared for Cs.", "limits": "There is no silicon channel, gate metal or fixed charge, and the layer was put at the interface by hand. The potentials have no explicit long-range electrostatics. PET-MAD's energies favour large dipoles more than r²SCAN's do, so it probably exaggerates differences between layers. The slab's free faces can set its gap. The melt's height is fixed by an assumed volume for each oxide, which the added thickness mostly repeats.", "note": "This is one small glass. Its step scatters from glass to glass by 0.6 to 1.2 V, depending on the layer, so only the mean of many is a prediction. A state's shares are as the DFT code divides it among the atoms, and another division would give other shares.", "zero_of_the_shifts": "The blank only adds HfO₂ to HfO₂, which should shift nothing, yet its vacuum step lies 0.21 ± 0.05 V from that of the stack with no layer, for an unknown cause. So the zero of these shifts is unsure by about that much, and those from the blank were mostly more negative than the measured ones.", "threshold_shift_of_all_cells_V": {"mean": -0.886, "standard_error": 0.075, "cells": 119, "mean_from_the_stack_with_no_layer": -0.658}, "r2SCAN": {"vacuum_step_hafnia_less_silica_eV": 0.298, "slab_gap_eV": 1.755, "highest_filled_state_shares": {"O": 0.94, "Si": 0.0, "Hf": 0.04, "Ce": 0.02, "Cs": 0.0}, "lowest_empty_state_shares": {"O": 0.06, "Si": 0.0, "Hf": 0.0, "Ce": 0.94, "Cs": 0.0}, "threshold_shift_V": -0.991, "largest_force_left_eV_per_angstrom": 0.474, "dopants": {"Ce": {"effective_coordination_number": 5.06, "oxygen_bond_angstrom": 2.209, "share_of_its_oxygens_on_Si": 0.1, "share_of_its_oxygens_on_Hf": 1.0}, "Cs": {"effective_coordination_number": 7.53, "oxygen_bond_angstrom": 3.149, "share_of_its_oxygens_on_Si": 0.53, "share_of_its_oxygens_on_Hf": 0.53}}, "Si_O_Si_bridges": 46, "oxygens_on_one_Si": 4, "O_O_bonds": 0}, "structure_from_the_learned_potentials": {"cell_angstrom": [10.5, 10.5, 28.0], "elements": "O Si O O Si O O O O O O O Si Si O O Si Si O O Si O O O O O O Si Si O Si Si O Si Si Si O Si O O O Si Si O O O O O Si Si O O Si Si O O O O O O Si O O O O Si O O O O Si O O O O Hf O O Hf O O O O O O O Hf O O O O O O Hf O O O O Hf O O O Hf Hf O O Hf Hf O O O O O O O O Hf O Hf O Hf Hf O Hf O Hf O Hf O Hf Hf O Hf O O Hf O Hf Hf O O Hf O Hf O O O Ce O Cs Ce Cs O", "tags": "111010100010011100000100100111111011000101011111000100100001010010110010122222112211112221212122112212111122211111121222122221212111212122211211111111111", "positions_angstrom": [[0.986, 3.75, 11.947], [2.02, 8.11, 13.016], [10.096, 1.739, 10.761], [10.174, 3.996, 5.094], [5.958, 1.844, 11.633], [6.128, 1.006, 5.572], [5.673, 1.805, 10.02], [4.032, 7.667, 8.196], [0.287, 7.834, 7.41], [8.171, 8.088, 7.76], [5.192, 0.489, 12.209], [9.475, 1.37, 5.485], [5.433, 10.312, 6.466], [2.385, 4.196, 8.968], [9.795, 8.71, 9.733], [9.053, 9.989, 11.633], [9.619, 8.668, 8.16], [2.504, 10.096, 6.728], [2.319, 4.42, 5.473], [2.261, 8.677, 5.926], [0.765, 8.012, 5.866], [6.894, 6.976, 9.867], [1.303, 0.606, 6.355], [10.314, 9.224, 5.255], [8.367, 7.62, 11.972], [5.412, 8.695, 6.149], [7.575, 3.194, 5.396], [1.565, 6.654, 10.769], [4.63, 9.491, 11.832], [2.235, 5.468, 9.842], [6.863, 7.181, 11.505], [8.727, 0.886, 10.911], [10.151, 4.138, 9.679], [4.936, 7.294, 6.891], [5.575, 4.68, 13.193], [0.482, 3.088, 10.652], [6.409, 2.52, 7.698], [6.594, 1.3, 8.76], [6.242, 6.45, 7.338], [1.787, 2.839, 9.475], [8.523, 5.543, 8.318], [9.765, 8.389, 11.368], [10.264, 0.127, 6.139], [8.014, 0.909, 9.427], [1.324, 9.487, 17.142], [2.146, 7.729, 14.585], [6.407, 5.788, 12.25], [5.806, 8.361, 12.004], [9.132, 2.937, 5.803], [0.816, 5.0, 5.726], [6.099, 10.469, 7.949], [2.081, 7.954, 9.958], [6.217, 2.586, 6.073], [9.75, 4.507, 8.192], [10.495, 6.767, 10.996], [9.269, 3.171, 7.407], [0.504, 5.069, 7.324], [4.152, 6.164, 6.015], [0.719, 6.55, 5.162], [4.239, 9.42, 10.259], [3.755, 4.588, 6.245], [2.339, 6.738, 12.186], [2.544, 9.824, 8.32], [3.454, 4.271, 7.809], [0.557, 8.692, 12.5], [7.463, 6.754, 8.331], [5.492, 3.252, 12.303], [7.582, 1.649, 11.862], [3.888, 0.28, 6.325], [4.923, 3.544, 5.747], [3.264, 8.695, 9.201], [9.679, 10.195, 7.602], [9.152, 2.44, 17.082], [2.783, 2.454, 20.886], [0.057, 2.446, 21.08], [4.187, 7.696, 21.376], [2.815, 0.698, 22.837], [8.067, 0.698, 22.837], [10.352, 4.227, 17.217], [3.441, 1.576, 17.012], [0.051, 5.943, 21.085], [8.061, 4.197, 22.851], [4.066, 0.665, 19.248], [3.428, 6.662, 16.933], [1.068, 2.776, 17.841], [4.061, 7.669, 19.26], [9.434, 4.193, 21.376], [2.811, 4.195, 22.846], [0.376, 0.691, 22.895], [6.695, 4.17, 18.494], [2.774, 5.94, 20.889], [0.946, 0.957, 15.621], [8.024, 5.941, 20.89], [7.768, 5.893, 18.686], [8.034, 2.457, 20.89], [0.058, 9.441, 21.077], [6.361, 2.254, 16.893], [3.937, 4.234, 16.167], [1.525, 2.446, 22.468], [8.064, 7.694, 22.841], [3.912, 9.375, 17.268], [5.622, 7.701, 22.906], [5.258, 7.776, 17.588], [0.084, 0.801, 17.507], [1.463, 0.656, 19.035], [9.169, 4.189, 19.157], [4.187, 4.197, 21.375], [6.776, 2.449, 22.473], [5.304, 9.445, 21.084], [1.018, 4.97, 15.642], [9.224, 0.754, 19.204], [9.042, 5.901, 17.088], [6.73, 7.687, 18.996], [6.241, 6.125, 16.993], [6.452, 4.333, 14.533], [0.372, 7.694, 22.901], [5.829, 4.175, 16.441], [5.627, 0.697, 22.898], [9.439, 7.692, 21.373], [5.62, 4.197, 22.905], [7.861, 9.491, 18.726], [4.193, 0.699, 21.372], [2.812, 7.694, 22.843], [6.771, 5.946, 22.476], [5.308, 2.45, 21.083], [5.248, 0.605, 17.354], [5.3, 5.949, 21.09], [2.765, 2.32, 18.739], [2.781, 9.444, 20.888], [2.758, 6.023, 18.799], [2.856, 5.648, 15.232], [4.736, 0.244, 15.276], [1.524, 9.441, 22.468], [0.964, 5.523, 18.249], [8.033, 9.444, 20.889], [7.828, 2.439, 18.646], [0.37, 4.193, 22.902], [9.444, 0.693, 21.371], [6.774, 9.446, 22.47], [1.533, 7.786, 19.047], [9.255, 9.586, 17.231], [1.52, 5.941, 22.472], [6.46, 9.371, 17.119], [2.597, 9.489, 18.803], [9.22, 7.688, 19.186], [3.259, 9.229, 12.74], [4.154, 5.286, 13.681], [2.759, 0.008, 15.395], [3.622, 4.188, 19.163], [9.426, 5.016, 13.387], [0.057, 7.658, 17.486], [7.839, 10.331, 14.465], [6.721, 0.697, 18.879]]}, "structure_after_r2SCAN": {"cell_angstrom": [10.5, 10.5, 28.0], "elements": "O Si O O Si O O O O O O O Si Si O O Si Si O O Si O O O O O O Si Si O Si Si O Si Si Si O Si O O O Si Si O O O O O Si Si O O Si Si O O O O O O Si O O O O Si O O O O Si O O O O Hf O O Hf O O O O O O O Hf O O O O O O Hf O O O O Hf O O O Hf Hf O O Hf Hf O O O O O O O O Hf O Hf O Hf Hf O Hf O Hf O Hf O Hf Hf O Hf O O Hf O Hf Hf O O Hf O Hf O O O Ce O Cs Ce Cs O", "tags": "111010100010011100000100100111111011000101011111000100100001010010110010122222112211112221212122112212111122211111121222122221212111212122211211111111111", "positions_angstrom": [[0.931, 3.468, 11.963], [2.139, 8.079, 13.075], [10.136, 1.62, 10.511], [10.174, 3.996, 5.094], [6.085, 1.734, 11.646], [6.128, 1.006, 5.572], [5.722, 1.788, 10.043], [4.032, 7.667, 8.196], [0.287, 7.834, 7.41], [8.171, 8.088, 7.76], [5.21, 0.412, 12.163], [9.475, 1.37, 5.485], [5.433, 10.312, 6.466], [2.449, 4.159, 9.015], [9.86, 8.631, 9.716], [9.221, 9.946, 11.588], [9.619, 8.668, 8.16], [2.504, 10.096, 6.728], [2.319, 4.42, 5.473], [2.261, 8.677, 5.926], [0.765, 8.012, 5.866], [6.913, 7.018, 9.83], [1.303, 0.606, 6.355], [10.314, 9.224, 5.255], [8.467, 7.61, 11.922], [5.412, 8.695, 6.149], [7.575, 3.194, 5.396], [1.667, 6.643, 10.796], [4.729, 9.384, 11.786], [2.305, 5.404, 9.924], [6.992, 7.138, 11.46], [8.796, 0.773, 10.793], [10.189, 4.127, 9.668], [4.936, 7.294, 6.891], [5.942, 4.617, 13.095], [0.483, 2.984, 10.578], [6.409, 2.52, 7.698], [6.594, 1.3, 8.76], [6.242, 6.45, 7.338], [1.807, 2.794, 9.435], [8.523, 5.543, 8.318], [9.874, 8.349, 11.364], [10.264, 0.127, 6.139], [8.009, 0.802, 9.358], [2.598, 9.94, 16.612], [2.292, 7.62, 14.616], [6.695, 5.654, 12.052], [5.868, 8.242, 11.973], [9.132, 2.937, 5.803], [0.816, 5.0, 5.726], [6.099, 10.469, 7.949], [2.11, 7.932, 9.943], [6.217, 2.586, 6.073], [9.75, 4.507, 8.192], [10.602, 6.742, 11.037], [9.269, 3.171, 7.407], [0.504, 5.069, 7.324], [4.152, 6.164, 6.015], [0.719, 6.55, 5.162], [4.288, 9.365, 10.236], [3.755, 4.588, 6.245], [2.487, 6.75, 12.182], [2.544, 9.824, 8.32], [3.454, 4.271, 7.809], [0.676, 8.652, 12.545], [7.463, 6.754, 8.331], [5.713, 3.133, 12.359], [7.695, 1.513, 11.787], [3.888, 0.28, 6.325], [4.923, 3.544, 5.747], [3.271, 8.692, 9.188], [9.679, 10.195, 7.602], [10.293, 2.771, 16.573], [4.122, 2.837, 20.31], [1.396, 2.828, 20.505], [5.526, 8.078, 20.8], [4.154, 1.08, 22.261], [9.406, 1.08, 22.262], [11.461, 4.499, 16.718], [4.602, 1.821, 16.495], [1.39, 6.325, 20.51], [9.4, 4.579, 22.276], [5.366, 1.052, 18.668], [4.862, 6.914, 16.374], [2.233, 3.171, 17.5], [5.365, 8.051, 18.675], [10.773, 4.575, 20.801], [4.15, 4.577, 22.271], [1.715, 1.074, 22.32], [7.926, 4.58, 18.201], [4.113, 6.323, 20.313], [2.143, 1.427, 15.12], [9.363, 6.323, 20.315], [9.049, 6.287, 18.164], [9.372, 2.839, 20.315], [1.396, 9.823, 20.502], [7.409, 2.754, 16.597], [4.612, 4.33, 16.128], [2.863, 2.828, 21.893], [9.402, 8.076, 22.266], [5.2, 9.705, 16.659], [6.961, 8.083, 22.33], [6.558, 8.129, 16.997], [1.384, 1.176, 17.056], [2.786, 1.038, 18.539], [10.46, 4.598, 18.626], [5.526, 4.579, 20.8], [8.114, 2.831, 21.898], [6.642, 9.828, 20.509], [1.813, 4.686, 14.939], [10.506, 1.128, 18.666], [10.315, 6.282, 16.564], [8.007, 8.07, 18.438], [7.528, 6.41, 16.516], [6.875, 4.476, 14.405], [1.711, 8.076, 22.325], [6.584, 4.58, 16.421], [6.966, 1.079, 22.323], [10.778, 8.074, 20.798], [6.959, 4.579, 22.329], [9.16, 9.842, 18.172], [5.532, 1.081, 20.797], [4.15, 8.076, 22.268], [8.11, 6.328, 21.901], [6.647, 2.832, 20.508], [6.519, 0.914, 16.804], [6.639, 6.331, 20.514], [4.039, 2.75, 18.161], [4.12, 9.827, 20.312], [4.049, 6.457, 18.213], [3.496, 5.641, 15.091], [6.061, 0.789, 14.76], [2.862, 9.824, 21.893], [2.447, 5.956, 17.116], [9.372, 9.826, 20.313], [9.004, 2.807, 18.18], [1.708, 4.575, 22.327], [10.783, 1.076, 20.795], [8.112, 9.828, 21.895], [2.825, 8.122, 18.42], [10.538, 9.991, 16.672], [2.858, 6.323, 21.897], [7.764, 9.732, 16.539], [3.902, 9.868, 18.226], [10.518, 8.081, 18.605], [3.414, 9.164, 12.78], [4.515, 5.254, 13.445], [4.009, 0.595, 14.821], [5.061, 4.599, 18.599], [9.774, 5.229, 13.466], [1.309, 8.095, 16.809], [9.554, 11.518, 14.224], [8.009, 1.025, 18.332]]}, "run_times": ["melt and quench of 2 cells with the learned potential PET-MAD, 64 runs (153 atoms): 3,071 to 5,132 s each on 4 vCPUs (AMD EPYC, Intel Xeon).", "r²SCAN relaxation, 125 runs (153 atoms): 310 to 4,930 s each on 16 vCPUs (AMD EPYC, Intel Xeon).", "HSE06 single point, 4 runs (153 atoms): 398 to 984 s each on 16 vCPUs (AMD EPYC, Intel Xeon).", "r²SCAN relaxation, with no result as it passed its time limit: 21,604 s on 16 vCPUs (AMD EPYC)."]}